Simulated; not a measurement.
{"formula": "TmTl", "space_group": "Pm-3m", "property": "surface energy and work function", "of": {"face": "(1 1 1)", "termination": "half a plane of Tl, with Tm at 1.08 Å beneath it as cut"}, "method": {"name": "r²SCAN on a slab", "program": "our DFT code", "known_error": "In our r²SCAN tests, work functions were 0.2 eV too low on average and up to 0.7 (37 faces of 16 crystals), and five elements' mean surface energies within 21% of measurement; compounds' are untested."}, "notes": ["The surface stress is rough: in our test on one face of a metal, it went from 0.8 to 1.9 N/m with the mesh and the thickness.", "The cut leaves half of one plane on each side, and a face that ends in a whole plane can have very different values.", "The cut breaks 24.9 Tm–Tl (3.23 Å), 12.5 Tl–Tl (3.73 Å) and 12.5 Tm–Tm (3.73 Å) bonds per nm², for the two new faces together.", "The slab is bare and stoichiometric. A learned potential (PET-OMat) chose its cut and starting positions, from which r²SCAN relaxed it. A reconstruction may have been missed, and no other thickness was tried.", "The values leave out spin–orbit coupling.", "The remaining notes are on the crystal's structure and ground state.", "A real form can lie above another if it is made at high pressure or temperature. DFT can also misrank two forms, as r²SCAN puts rutile above anatase, and hcp Co above bcc.", "Tm is calculated as trivalent, with its 4f electrons held in the core, so their moment and levels are left out. Its PAW file is pslibrary's, regenerated with an added f projector that was set by agreement with VASP.", "The ground state's values with spin–orbit coupling are our DFT code's without it, plus the changes that VASP finds in r²SCAN, since our DFT code can't add it with our PAW files that hold 4f electrons in the core."], "values": {"surface_energy_J_per_m2": 0.93, "work_function_eV": 3.73, "tensile_surface_stress_averaged_over_directions_N_per_m": 1.4, "outer_atoms_move_out_from_slab_middle_A": {"Tl": -0.13}}, "structure": {"cell": {"a": 3.728}, "sites": [["Tm", "1a", 0, 0, 0], ["Tl", "1b", 0.5, 0.5, 0.5]], "relaxed_in": "r²SCAN", "starting_structure": "a measured one from the Crystallography Open Database", "slab": {"atoms": 28, "thickness_A": 15.1, "surface_cell": {"a": 5.27, "b": 9.13, "gamma": 90.0}}}, "ground_state": {"method": "r²SCAN", "program": "our DFT code", "energy_above_hull_meV_per_atom": 23, "magnetic_order_without_4f_moments": "none"}, "notes_on_the_results": {"notes": ["Another cut of this face gives 0.96 J/m², as the mean of its two sides.", "The remaining notes are on the crystal's structure and ground state.", "The crystal lies 23 meV per atom above another structure of this formula, one built by analogy with a form of TmGa, in space group Cmcm."]}, "run_times": {"this_property": ["The learned potential PET-OMat, first guess at the structure, which DFT may not use (2 atoms): 7 s on 4 vCPUs (Intel Xeon).", "The learned potential PET-OMat, screening and relaxations of candidate slabs, 3 runs (at most 112 atoms): from 16 s (1 face) to 37 s (7 faces) on 16 vCPUs, summing to 77 s.", "Our DFT code, r²SCAN relaxation in a fixed cell, 4 runs (cell with vacuum): from 16 s (12 atoms, 70 k-points, 4 steps) to 53 s (28 atoms, 28 k-points, 5 steps) on 16 vCPUs (AMD EPYC), summing to 1.8 min.", "Our DFT code, r²SCAN relaxation in a fixed cell (8 atoms, 100 k-points, cell with vacuum, 4 steps): 32 s on 4 vCPUs (AMD EPYC).", "Our DFT code, r²SCAN single point, 3 runs (cell with vacuum): from 24 s (12 atoms, 165 k-points) to 43 s (28 atoms, 66 k-points) on 16 vCPUs (AMD EPYC), summing to 97 s.", "Our DFT code, r²SCAN single point, 7 runs: from 13 s (2 atoms, 4,050 k-points) to 70 s (4 atoms, 2,046 k-points) on 4 vCPUs (AMD EPYC), summing to 4.1 min.", "Together these used 95 vCPU-minutes.", "These runs were for 5 cuts of its faces together."]}}